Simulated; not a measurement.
{"formula": "CaBi", "space_group": "C2/m", "property": "orbital make-up of the electronic states", "method": {"name": "r²SCAN+rVV10, with Löwdin's projections of the states", "program": "our DFT code", "known_error": "In our tests on 61 crystals, our DFT code and VASP agreed within 0.05 eV on a centre and 1 point on a share nine times in ten, but another choice of orbitals often changes a share by 10 to 60% of itself, and typically moves a centre by 0.1 eV, or by 0.3 for an early metal's d and 0.7 for a metal's p."}, "notes": ["Our DFT code projects the states on free atoms' orbitals, made orthogonal by Löwdin's method, and our own script averages over energy, so counts and shares are approximate.", "A shell's centre is the mean energy of the middle 80% of its filled states, over all its element's atoms, and its marks are the means around their 10% and 90% points. Its count includes its share of the bonds, so a formally empty shell has one too.", "Energies are from the Fermi level, and states are counted down to −17 eV. A shell may have gaps between its marks, so its centre is a mean and needn't be a level. Weight in a distant band can pull a mark far out, and the centre too.", "Densities of states are of both spins, and are converged to about 5%, except beside narrow peaks and in dips. Those at the Fermi level are averaged over about 0.1 eV, so beside a steep edge they take in its tail.", "The rest of the states lies in shells that aren't named, such as most elements' outer s, or in no orbital, as between the atoms. Most metals' empty p shells aren't projected on, so their neighbours' counts and shares take in part of that weight.", "The empty d shell of Ca is projected on for the shares, and not for the counts.", "The d shell of Ca is wide enough to take in part of the neighbours' states, so its weight at the Fermi level can be too high.", "These states are calculated without spin–orbit coupling, which would split Bi 6p."], "caution": "The crystal's structure or ground state is in some doubt; see the notes after the results.", "values": {"filled_shells": {"Bi 6s": {"electrons_per_atom": 1.9, "centre_eV": -10.68, "lower_mark_eV": -11.6, "upper_mark_eV": -8.6}, "Bi 6p": {"electrons_per_atom": 4.3, "centre_eV": -2.13, "lower_mark_eV": -3.6, "upper_mark_eV": -0.8}}, "states_at_the_fermi_level_per_eV_per_atom": 0.2, "mean_states_per_eV_per_atom_in_ranges_from_the_fermi_level": {"−1.5 to 0 eV": 0.55, "−0.3 to 0 eV": 0.2, "0 to 0.3 eV": 0.22, "0 to 1.5 eV": 0.32}, "shares_at_the_fermi_level_percent": {"Bi 6p": 63, "Ca 3d": 30, "Bi 6s": 3, "the rest": 3}, "states_at_the_fermi_level_per_eV_per_atom_of_its_element": {"Ca 3d": 0.12, "Bi 6s": 0.01, "Bi 6p": 0.25}}, "structure": {"cell": {"a": 12.18, "b": 4.484, "c": 4.809, "beta": 106.26}, "sites": [["Ca", "4i", 0.1227, 0, 0.2918], ["Bi", "4i", 0.388, 0, 0.2346]], "relaxed_in": "r²SCAN+rVV10", "starting_structure": "a calculated one from the Alexandria database"}, "ground_state": {"method": "r²SCAN+rVV10", "program": "our DFT code", "energy_above_hull_meV_per_atom": 62, "magnetic_order": "none"}, "notes_on_the_results": {"notes": ["Within 1.5 eV of the Fermi level the density of states, per eV and atom and averaged over about 0.1 eV, is highest (1.15) at −1.05 eV. It stays above half of that from −2.23 to −0.73 eV, which reaches beyond those 1.5 eV. Within 1.5 eV of the Fermi level it is lowest (0.19) at −0.05 eV.", "The remaining notes are on the crystal's structure and ground state.", "Another structure of this formula, one built by analogy with a form of CaAs, in space group P6_3/mmc, lies 61 meV per atom below the crystal."]}, "run_times": {"this_property": ["Our DFT code, r²SCAN+rVV10 single point with density of states, 2 runs (4 atoms, 648 k-points, 3,584-point k-mesh for the density of states): 22 to 25 s each on 16 vCPUs.", "Of these, the runs added for the analysis of the shells (methods run: r²SCAN+rVV10) used 6.7 vCPU-minutes.", "Of these, the runs added for the analysis of the Fermi level (methods run: r²SCAN+rVV10) used 5.9 vCPU-minutes.", "A calculation may also rest on runs that weren't added for it."]}}